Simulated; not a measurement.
{"formula": "Sr6TeSe5", "space_group": "C2/m", "property": "Seebeck coefficient against doping and temperature", "of": {"carriers": "electrons"}, "method": {"name": "Boltzmann equation at a constant relaxation time, on HSE06's bands with spin–orbit coupling, as our own script fitted them to its levels and r²SCAN's", "program": "The DFT code and BoltzTraP2 26.3.1", "known_error": "In our only tests with gaps over 1 eV in r²SCAN, on three oxides and TiCoSb, whose gaps reach 2.2 eV, it fell short of all 14 measured coefficients, typically by a third."}, "notes": ["BoltzTraP2 interpolated the bands from 394 k-points that symmetry leaves distinct, and misses further points near the edges by about 1 meV.", "Each mass is that of one parabolic band with as many electrons and the same conductivity or Seebeck coefficient.", "The values without an axis are for grains of all orientations side by side. In so low a symmetry the axes are the conductivity's principal ones, which are found anew at each doping and temperature.", "While one sign of carrier conducts, the coefficient depends on how the relaxation time changes with energy, and not on its length. The second set of values has scattering in proportion to the density of states, which in doped crystals missed measurements by more, nearly always falling short, and sometimes had the wrong sign.", "The highest power factor is sought among the dopings of 10¹⁷ to 10²¹ per cm³ that give the coefficient the carriers' own sign, and leave the Fermi level within 0.5 eV of the gap.", "Doping only moves the Fermi level in the static crystal's bands, which is crude at 10²¹ per cm³. Phonon drag and polarons are left out, and whether the crystal can be so doped or so heated isn't calculated.", "The remaining notes are on the crystal's structure and ground state.", "The gap in r²SCAN+rVV10 is typically 20 to 30% too narrow, by our tests.", "With spin–orbit coupling a gap in r²SCAN+rVV10 is usually too narrow, so it needn't be nearer the real one than the gap without."], "values": {"net_doping_per_cm3": [1e+18, 1e+19, 1e+20, 1e+21], "seebeck_coefficient_microvolt_per_K": {"300 K": [-486, -290, -117, -26], "600 K": [-574, -377, -188, -51], "900 K": [-625, -428, -234, -77]}, "seebeck_coefficient_with_scattering_by_density_of_states_microvolt_per_K": {"300 K": [-436, -244, -85, -12], "600 K": [-527, -331, -148, -28], "900 K": [-579, -381, -191, -46]}, "seebeck_coefficient_by_axis_microvolt_per_K": {"best conducting": {"300 K": [-483, -288, -117, -25], "600 K": [-575, -378, -190, -57], "900 K": [-626, -428, -235, -82]}, "second": {"300 K": [-487, -292, -118, -26], "600 K": [-576, -379, -190, -46], "900 K": [-629, -431, -238, -70]}, "third": {"300 K": [-487, -291, -117, -26], "600 K": [-572, -375, -185, -52], "900 K": [-621, -423, -230, -78]}}, "conductivity_over_relaxation_time_1e18_per_ohm_m_s": {"300 K": [0.074, 0.74, 7.3, 63], "600 K": [0.072, 0.72, 7.1, 62], "900 K": [0.07, 0.7, 6.9, 61]}, "conductivity_over_relaxation_time_by_axis_1e18_per_ohm_m_s": {"best conducting": {"300 K": [0.077, 0.76, 7.4, 68], "600 K": [0.074, 0.74, 7.3, 67], "900 K": [0.072, 0.72, 7.1, 66]}, "second": {"300 K": [0.073, 0.73, 7.2, 66], "600 K": [0.072, 0.72, 7.1, 64], "900 K": [0.07, 0.7, 7.0, 62]}, "third": {"300 K": [0.073, 0.73, 7.2, 56], "600 K": [0.071, 0.71, 7.0, 55], "900 K": [0.068, 0.67, 6.6, 55]}}, "fermi_level_above_the_conduction_band_bottom_eV": {"300 K": [-0.08, -0.02, 0.07, 0.37], "600 K": [-0.22, -0.1, 0.05, 0.36], "900 K": [-0.37, -0.19, 0.0, 0.35]}, "conductivity_mass_in_electron_masses": {"300 K": [0.38, 0.38, 0.39, 0.44], "600 K": [0.39, 0.39, 0.4, 0.45], "900 K": [0.4, 0.4, 0.41, 0.46]}, "seebeck_mass_in_electron_masses": {"300 K": [0.94, 0.94, 0.94, 0.86], "600 K": [0.94, 0.94, 0.94, 0.87], "900 K": [0.93, 0.93, 0.92, 0.89]}, "highest_power_factor_over_relaxation_time_1e10_W_per_m_K2_s": {"300 K": 10, "600 K": 27, "900 K": 45}, "doping_at_that_power_factor_per_cm3": {"300 K": 8e+19, "600 K": 2e+20, "900 K": 3e+20}, "seebeck_coefficient_at_that_power_factor_microvolt_per_K": {"300 K": -129, "600 K": -141, "900 K": -149}, "gap_of_these_bands_eV": 2.7}, "structure": {"cell": {"a": 7.737, "b": 13.398, "c": 7.733, "beta": 109.5}, "sites": [["Sr", "4i", 0.2582, 0, 0.7443], ["Sr", "8j", 0.2432, 0.3281, 0.7456], ["Te", "2a", 0, 0, 0], ["Se", "2d", 0, 0.5, 0.5], ["Se", "4g", 0, 0.3333, 0], ["Se", "4h", 0, 0.1649, 0.5]], "relaxed_in": "r²SCAN+rVV10", "starting_structure": "a calculated one from the Alexandria database"}, "ground_state": {"method": "r²SCAN+rVV10", "program": "dft", "energy_above_hull_meV_per_atom": 13, "magnetic_order": "none"}, "notes_on_the_results": {"notes": ["The bands are r²SCAN's, corrected by a fit to HSE06's own levels at 36 k-points. Near the edges the fit misses a point that is left out of it by about 2 meV, on average.", "The bands have a gap of 2.70 eV, against a gap of 2.32 eV in r²SCAN with spin–orbit coupling.", "Within 0.3 eV of their bottom, the conduction bands have minima at the zone-boundary point k = (0.5, 0.5, −0.5) (2 valleys) and at the zone-boundary point k = (0, 1, 0) (one valley). Here k is in the reciprocal axes of the conventional cell. Valleys with a barrier of under 15 meV between them count as one."]}, "run_times": {"this_property": ["r²SCAN single point, 2 runs (12 atoms): 16 s (3×3×3 k-mesh) and 38 s (5×5×5 k-mesh) on 4 vCPUs (AMD EPYC).", "r²SCAN single point with band energies, 2 runs (12 atoms, 3×3×3 k-mesh): 12 s (bands at 45 k-points) and 13 s (bands at 81 k-points) on 16 vCPUs (AMD EPYC).", "r²SCAN single point with band energies (12 atoms, 3×3×3 k-mesh, bands at 11 k-points): 21 s on 4 vCPUs (AMD EPYC).", "r²SCAN+SOC single point with band energies, 8 runs (12 atoms, 3×3×3 k-mesh): from 10 s (bands at 6 k-points) to 1.9 min (bands at 66 k-points) on 16 vCPUs, summing to 5.7 min.", "Gaussian-process model of a hybrid's correction to the bands, 3 runs: 2 to 3 s each on 4 vCPUs (Intel Xeon), summing to 7 s.", "HSE06+SOC single point with band energies, 3 runs (12 atoms, 12 k-points, light settings): from 56 s (bands at 9 k-points) to 75 s (bands at 12 k-points) on 32 vCPUs (AMD EPYC), summing to 3.2 min.", "BoltzTraP2, band interpolation and Boltzmann transport (12 atoms, 10 bands, 394 irreducible k-points): 5 s on 4 vCPUs (Intel Xeon).", "BoltzTraP2, band interpolation and search for valleys (12 atoms, 10 bands, 394 irreducible k-points): 3 s on 4 vCPUs (Intel Xeon).", "Together these used 3.4 vCPU-hours."]}}